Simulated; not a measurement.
{"formula": "Rh3Zn2Ge2", "space_group": "R-3m", "property": "optical response and colour of a metal", "method": {"name": "r²SCAN", "program": "dft", "known_error": "In our tests on 21 metals, its reflectance near 633 nm missed the measured one by 4 percentage points in the median, but by 19 to 28 in copper, TiN and AuAl₂, and in an earlier test by 38 in VN."}, "notes": ["The spectrum is that of independent particles, without local fields or spin–orbit coupling. The free electrons' damping isn't calculated, but taken as 0.1 eV. The transitions between bands are smeared by 0.1 eV, and their lifetimes, which would smooth peaks and dips, are left out.", "A reflectance is a flat surface's at normal incidence, and the colour is that of its mirror reflection in daylight. They and ε are means over polarisations. The film is free-standing and has that mean ε, and the sunlight is AM1.5G. The sphere is far smaller than the wavelength, and a value for a range is a mean over photon energy.", "The lowest plasmon is taken as the first energy at which ε₁ rises through zero with an ε₂ under 2, or under 5 if that zero is sharp. The strongest peak of energy loss can lie far higher. Over 8 eV ε₁ often grazes zero, so the plasmon can be many eV wide, and another zero could have counted. Its energy hasn't been tested against measurement."], "values": {"unscreened_plasma_energy_of_free_electrons_eV": 5.45, "least_unscreened_plasma_energy_over_polarisations_eV": 4.14, "polarisation_of_plasmon_and_onset": "across c", "lowest_plasmon_eV": 19.06, "interband_onset_eV": null, "reflectance_percent": {"450 nm": 43, "550 nm": 57, "633 nm": 57, "650 nm": 57}, "permittivity_at_633_nm": {"ε1": -2.4, "ε2": 20}, "interband_ε2": {"0.5 eV": 59, "0.75 eV": 25, "1 eV": 15, "1.25 eV": 12, "1.5 eV": 21, "2 eV": 20, "3 eV": 11, "5 eV": 8.2}, "plasmonic_quality_−ε1/ε2_at_633_nm": 0.12, "colour_CIELAB": {"L*": 79, "a*": -2, "b*": 12, "C*": 12}, "sunlight_absorbed_by_an_opaque_piece_percent": 42, "daylight_through_a_10_nm_film_percent": 28, "width_of_hyperbolic_range_eV": 0.0, "absorption_of_a_small_sphere_in_water_um2_per_um3": {"400 to 700 nm": 19, "700 to 1350 nm": 6.6}, "mean_interband_ε2_from_800_to_2500_nm": 22}, "structure": {"cell": {"a": 4.19, "c": 20.363}, "sites": [["Rh", "3a", 0, 0, 0], ["Rh", "6c", 0, 0, 0.2606], ["Zn", "6c", 0, 0, 0.1344], ["Ge", "6c", 0, 0, 0.3889]], "relaxed_in": "r²SCAN", "starting_structure": "a calculated one from the Alexandria database"}, "ground_state": {"method": "r²SCAN", "program": "dft", "energy_above_hull_meV_per_atom": 83, "magnetic_order": "none"}, "notes_on_the_results": {"notes": ["The free electrons' plasma energy is 5.45 eV (6.0 across c and 4.1 along c). The plasmon is given for light polarised across c, where the crystal conducts best. That polarisation's ε₁ first rises through zero at 1.34 eV, but with an ε₂ of 18 that is too damped to count as a plasmon. The lowest zero that is sharp, or has little loss, is the plasmon at 19.06 eV.", "Up to 8 eV, the mean ε₂ of the transitions between bands has local peaks of 21 at 1.6 eV and 9.9 at 5.8 eV. For light polarised across c, the ε₂ of the transitions between bands is already over 1 at 0.3 eV, the lowest energy that is looked at, so no onset is given. A clear window, in which it stays under 1 just above the plasmon, is looked for only where the plasmon lies under 5 eV.", "At 633 nm, by axis, ε is −5.8 + 19i across c and 4.4 + 22i along c. Depending on the polarisation, it reflects 60% across c and 53% along c, a contrast of 7 points.", "Between 0.5 and 5 eV, a small sphere of it in water absorbs with its most prominent peak at 1.24 eV, where its cross-section for each volume is 9.9 μm² per μm³ and ε is −0.90 + 11i for the polarisation that absorbs most. By 5 eV that cross-section has risen further, to 49. The sphere's plasmon needs ε₁ near −3.5 and a small ε₂.", "From 1.48 eV to 2.08 eV, ε₁ is negative for one polarisation and positive for another, and that is the widest of several such stretches. But to count as hyperbolic it has to be larger in size than ε₂ in both, and no such range is 0.05 eV wide. Within that stretch it comes nearest at 1.86 eV, where ε is −5.8 + 21i across c and 6.1 + 21i along c."]}, "run_times": {"this_property": ["r²SCAN single point with independent-particle optics (7 atoms, 784 k-points, 101 bands, k·p interpolation between the k-points): 76 s on 4 vCPUs (AMD EPYC)."]}}